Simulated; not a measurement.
{"formula": "Ta5Mn4Rh", "space_group": "P4/mmm", "property": "orbital make-up of the electronic states", "method": {"name": "r²SCAN, with Löwdin's projections of the states", "program": "our DFT code", "known_error": "In our tests on 61 crystals, our DFT code and VASP agreed within 0.05 eV on a centre and 1 point on a share nine times in ten, but another choice of orbitals often changes a share by 10 to 60% of itself, and typically moves a centre by 0.1 eV, or by 0.3 for an early metal's d and 0.7 for a metal's p."}, "notes": ["Our DFT code projects the states on free atoms' orbitals, made orthogonal by Löwdin's method, and our own script averages over energy, so counts and shares are approximate.", "A shell's centre is the mean energy of the middle 80% of its filled states, over all its element's atoms, and its marks are the means around their 10% and 90% points. Its count includes its share of the bonds, so a formally empty shell has one too.", "Energies are from the Fermi level, and states are counted down to −12 eV, or −17 for Ta 5d. A shell may have gaps between its marks, so its centre is a mean and needn't be a level. Weight in a distant band can pull a mark far out, and the centre too.", "Densities of states are of both spins, and are converged to about 5%, except beside narrow peaks and in dips. Those at the Fermi level are averaged over about 0.1 eV, so beside a steep edge they take in its tail.", "The rest of the states lies in shells that aren't named, such as most elements' outer s, or in no orbital, as between the atoms. Most metals' empty p shells aren't projected on, so their neighbours' counts and shares take in part of that weight.", "These states are calculated without spin–orbit coupling, which would split Ta 5d.", "The remaining notes are on the crystal's structure and ground state.", "The magnetic orders were compared without spin–orbit coupling, which is strong on Rh, and can change which is lowest."], "caution": "The crystal's structure or ground state is in some doubt; see the notes after the results.", "structure": {"cell": {"a": 3.042, "c": 15.653}, "sites": [["Ta", "1a", 0, 0, 0], ["Ta", "2g", 0, 0, 0.1942], ["Ta", "2g", 0, 0, 0.388], ["Mn", "2h", 0.5, 0.5, 0.0973], ["Mn", "2h", 0.5, 0.5, 0.293], ["Rh", "1d", 0.5, 0.5, 0.5]], "relaxed_in": "r²SCAN", "starting_structure": "a calculated one from the Alexandria database"}, "values": {"filled_shells": {"Ta 5d": {"electrons_per_atom": 4.0, "centre_eV": -3.08, "lower_mark_eV": -5.0, "upper_mark_eV": -1.2}, "Mn 3d": {"electrons_per_atom": 6.0, "centre_eV": -2.14, "lower_mark_eV": -3.9, "upper_mark_eV": -1.0}, "Rh 4d": {"electrons_per_atom": 8.2, "centre_eV": -3.72, "lower_mark_eV": -5.4, "upper_mark_eV": -1.7}}, "states_at_the_fermi_level_per_eV_per_atom": 0.37, "mean_states_per_eV_per_atom_in_ranges_from_the_fermi_level": {"−1.5 to 0 eV": 0.73, "−0.3 to 0 eV": 0.44, "0 to 0.3 eV": 0.48, "0 to 1.5 eV": 1.21}, "shares_at_the_fermi_level_percent": {"Ta 5d": 47, "Mn 3d": 27, "Rh 4d": 14, "the rest": 13}, "states_at_the_fermi_level_per_eV_per_atom_of_its_element": {"Ta 5d": 0.34, "Mn 3d": 0.24, "Rh 4d": 0.52}}, "ground_state": {"method": "r²SCAN", "program": "our DFT code", "energy_above_hull_meV_per_atom": 56, "magnetic_order": "ferromagnetic", "kind_of_order_is_decided_in_this_method": false}, "notes_on_the_results": {"notes": ["Within 1.5 eV of the Fermi level the density of states, per eV and atom and averaged over about 0.1 eV, is highest (2.17) at +1.10 eV. Within 1.5 eV of the Fermi level it is lowest (0.33) at −0.60 eV.", "The remaining notes are on the crystal's structure and ground state.", "The magnetic order is undecided, since the lowest states are too close to rank with confidence. DFT often gives a metal weak moments that the real one lacks, so this one's may not be real."]}, "run_times": {"this_property": ["Our DFT code, r²SCAN single point with density of states (10 atoms, 432 k-points, 2,420-point k-mesh for the density of states, spin-polarised): 52 s on 16 vCPUs (AMD EPYC)."]}}